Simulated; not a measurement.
{"formula": "Rb4PbMg3F12", "space_group": "Im-3m", "property": "spin–orbit splittings at the band edges", "method": {"name": "r²SCAN with spin–orbit coupling", "program": "dft", "known_error": "In our tests on 11 semiconductors with no atom heavier than tellurium, r²SCAN's split-off energies were typically 5% under the measured ones (in Carrier and Wei, arXiv:cond-mat/0403409), while its gaps are usually too narrow, and its spin splittings have had only one test against measurement (Sakano et al., arXiv:1205.3005)."}, "notes": ["The bands, and so the gap, were made self-consistent with spin–orbit coupling, with no atom moved.", "The crystal has an inversion, which with time reversal keeps every level twofold, so no band's spins are split.", "The remaining notes are on the crystal's structure and ground state.", "Without spin–orbit coupling, the gap in r²SCAN of a halide of Tl or Pb is typically about 10% too narrow.", "With spin–orbit coupling a gap in r²SCAN is usually too narrow, so it needn't be nearer the real one than the gap without."], "values": {"r²SCAN_gap_without_the_coupling_eV": 6.2, "r²SCAN_gap_with_the_coupling_eV": 5.26, "valence_top_at": "P", "conduction_bottom_at": "H", "valence_spin_splitting_meV": 0, "valence_spin_splitting_coefficient_α_eV_Å": 0, "conduction_spin_splitting_meV": 0, "conduction_spin_splitting_coefficient_α_eV_Å": 0}, "structure": {"cell": {"a": 8.498}, "sites": [["Rb", "8c", 0.25, 0.25, 0.25], ["Pb", "2a", 0, 0, 0], ["Mg", "6b", 0, 0.5, 0.5], ["F", "12d", 0.25, 0, 0.5], ["F", "12e", 0.2768, 0, 0]], "relaxed_in": "r²SCAN", "starting_structure": "a calculated one from the Alexandria database"}, "ground_state": {"method": "r²SCAN", "program": "dft", "energy_above_hull_meV_per_atom": 39, "magnetic_order": "none"}, "notes_on_the_results": {"notes": ["Without the coupling, the conduction edge at N has three levels within 779 meV. With it, the second pair of levels there lies 1.30 eV higher than the first, and the third 1.81 eV higher. The closest fit to one threefold level has a split-off energy of 1.45 eV. That doesn't count as a value, since levels so far apart may be unrelated, and fit by chance.", "Without the coupling, the valence edge isn't a threefold level that lies clear of the other bands, so it gets no split-off energy."]}, "run_times": {"this_property": ["r²SCAN+SOC single point with band energies (20 atoms, 3×3×3 k-mesh, with a search for the band edges over many further k-points): 10 s on 16 vCPUs (Intel Xeon)."]}}